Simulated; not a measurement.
{"title": "On bare monoclinic ZrO₂(-111), GaCl₃ converts the oxide: one Zr atom leaves with Cl ligands, and the rest of the reagent stays", "sort": "conversion", "process": "A model of a step in thermal atomic layer etching. Materials and reagents are varied systematically, so this pair needn't be a known or workable etch.", "surface": "bare monoclinic ZrO₂(-111). The reacting atom is one of the top Zr atoms, chosen for its low coordination. It starts with 6 O as neighbours.", "notation": "Each energy is that of its equation's right side less the left, so it's negative where energy is released. What isn't in square brackets is a gas.", "series": [{"series": "On oxides, GaCl₃ converts the oxide: a metal atom leaves with Cl ligands, and the rest of the reagent stays", "what_changes": "the surface", "here": "bare monoclinic ZrO₂(-111)"}, {"series": "On bare monoclinic ZrO₂(-111), a reagent converts the oxide: one Zr atom leaves with Cl ligands, and the rest of the reagent stays", "what_changes": "the reagent", "here": "GaCl₃"}, {"series": "On bare monoclinic ZrO₂(-111), MCl₃ converts the oxide: one Zr atom leaves with Cl ligands, and the rest of the reagent stays", "what_changes": "the central atom M", "here": "Ga"}], "method": {"slab": "The slab was cut from the bulk crystal, with 3 trilayers, of which the lowest is held. Its back is bare and relaxed. For this record DFT relaxed all but the 36 held atoms of the slab's 108 (Zr₃₆O₇₂), in a periodic cell of 11.97 by 12.18 Å at 114° (1.33 nm²) that is 27.5 Å high.", "dft": "Plane-wave PAW DFT in our DFT code, with a cutoff of 570 eV (around which the plane waves fade out), the Γ point alone, Gaussian smearing of 0.02 eV and a dipole correction. Each gas is one molecule in a box, at the same cutoff. Structures were converged on r²SCAN+rVV10's own forces, to 0.03 eV/Å unless a doubt says otherwise, by our optimiser, in which a learned potential only chooses the next point. Each energy is then a single point with a search for lower electronic states, magnetic ones included. The values in HSE06-D3(BJ), rev-vdW-DF2, RPBE and ωB97M-V are such single points on r²SCAN+rVV10's structures, and not those methods' own minima or saddles. RPBE has no dispersion term, so can put a state that dispersion binds, as it does a large adsorbed molecule, far too high.", "search": "Each changed surface was searched with the potential PET-MAD-S 1.6, learned from r²SCAN without spin, with D3(BJ) added, in 480 relaxations from random starts, short hot dynamics, ligands placed anew and hops of anions. Only forms in which every ligand is whole and bonded to some metal atom or the new centre, and no other metal atom has moved by over 1.6 Å, were counted. Those counts include a deeper search, from new starts and with more moves of anions, for the surface with 2 Ga in place of its Zr atom, and 2 Cl adsorbed. Molecules' shapes and spins were searched with the learned potential OrbMol-v2. DFT relaxed the lowest one or few of each, and its own lowest is given. A lower form may exist."}, "known_errors": ["This sort of step hasn't been checked against measurements on surfaces.", "A search with twice the effort and another seed led DFT to a form of one of the changed surfaces over 0.1 eV lower in 11 of 46 repeated cases (by up to 1.33 eV). Those repeats were made without any deeper search. On halides, slabs with 1.5 to 2.1 times the atoms changed 12 cases' energies by 0.076 eV on average (2.1% of their mean size), and by at most 0.22. VASP, on the same structures and where it found the same total moments, changed 26 cases' energies by 0.035 eV on average (1.3% of their mean size), and by at most 0.18. A finer k-mesh changed 24 cases' energies by 0.007 eV on average (0.2% of their mean size), and by at most 0.08.", "With two or more ligands on the atom, one search alone can miss a far lower form. ", "Molecules and crystals passed our check of the changes between like cases, against measured or tabulated enthalpies, which include the vibrations that these energies lack. r²SCAN+rVV10's mean errors, with their shares of the enthalpies' mean size, were 0.17 eV (5%) for 19 sublimations of halides, 0.10 eV (9%) for 13 gaseous dimers and adducts, 0.31 eV (33%) for 9 gas reactions that each exchange two to four F for Cl (half of it from InF₃ alone) and 0.33 eV (35%) for 4 reactions that form gaseous acetylacetonates. In the first two groups its values mostly lie above the enthalpies. On r²SCAN+rVV10's structures the four shares were 4, 8, 50 and 52% in HSE06-D3(BJ); 11, 10, 39 and 46% in rev-vdW-DF2; 43, 42, 41 and 53% in RPBE; 4, 5, 35 and 24% in ωB97M-V.", "Energies are electronic ones, extrapolated to no smearing, with no zero-point, thermal or entropy terms and no spin–orbit coupling. They hold for this slab and coverage, and the slab's size wasn't varied for this case.", "These are differences between minima. No barrier was calculated, nor any decomposition of the ligands, and each gas is the one written molecule, though some would condense or form larger ones.", "A conversion counts from the free reagent and the bare surface, so it includes the binding of all that stays. The merely adsorbed reagent may lie far lower, so a negative value doesn't show that the oxide is etched."], "values": [{"quantity": "energy of the conversion", "definition": "[the starting surface] + 2 GaCl₃ → [the surface with 2 Ga in place of its Zr atom, and 2 Cl adsorbed] + ZrCl₄", "eV": {"r²SCAN+rVV10": -0.96, "HSE06-D3(BJ)": -0.85, "rev-vdW-DF2": -0.52, "RPBE": 0.24, "ωB97M-V": -0.73}, "agreement": "The 4 methods with dispersion agree on the sign, and span 0.44 eV, or 46% of r²SCAN+rVV10's value. RPBE, without dispersion, has the opposite sign to r²SCAN+rVV10."}], "states": {"about": "All of these are r²SCAN+rVV10's, unless a key names another method. An atom's number is its place in the cell, and a bonded neighbour is any atom within about 1.3 times the sum of the covalent radii. A slab's gap and edges are those of the whole thin slab at its k-points, surface states and underside included, so they aren't the material's own. Where a molecule has no bound empty level, its LUMO is a state of its box. The dipole is the whole cell's, and is positive where its positive end is on top. Numbers differ from state to state. Positions are those of the reacting atom, its ligands and their bonded neighbours, or of the atoms around a vacancy, with the vacuum along +z.", "each": [{"state": "the starting surface", "formula": "Zr₃₆O₇₂", "bonded_neighbours_Å": {"Zr99": "O106 1.98, O75 2.00, O96 2.13, O78 2.26, O105 2.27, O102 2.28"}, "bonds_that_tie_it_to_the_surface_Å": {"Zr99": [1.98, 2.0, 2.13, 2.26, 2.27, 2.28]}, "bader_charges_e": {"Zr99": 2.65}, "gap_eV": {"r²SCAN+rVV10": 4.17, "HSE06-D3(BJ)": 5.26}, "band_edges_from_the_vacuum_eV": {"r²SCAN+rVV10": {"highest_filled": -6.88, "lowest_empty": -2.71}, "HSE06-D3(BJ)": {"highest_filled": -7.57, "lowest_empty": -2.31}}, "dipole_e_Å": 0.0, "positions_Å": "O75 -0.26 2.79 12.31; O78 -3.07 3.64 12.66; O96 0.11 5.24 13.88; Zr99 -1.19 3.55 13.91; O102 -2.42 1.66 14.27; O105 -2.34 5.45 14.36; O106 0.34 2.67 14.81"}, {"state": "GaCl₃", "formula": "GaCl₃", "bonded_neighbours_Å": {"Ga1": "Cl4 2.10, Cl3 2.10, Cl2 2.10"}, "bader_charges_e": {"Ga1": 1.61, "Cl4": -0.54}}, {"state": "the surface with 2 Ga in place of its Zr atom, and 2 Cl adsorbed", "formula": "Ga₂Zr₃₅O₇₂Cl₂", "other_starts_relaxed_by_dft_lie_higher_by_eV": [0.17, 0.17, 0.17, 0.32], "bonded_neighbours_Å": {"Ga108": "O96 1.89, O75 1.91, O105 1.95, O78 2.02, O104 2.06", "Ga109": "O105 1.83, O101 1.87, Cl110 2.13, Cl111 2.22"}, "bonds_that_tie_it_to_the_surface_Å": {"Ga108": [1.89, 1.91, 1.95, 2.02, 2.06], "Ga109": [1.83, 1.87]}, "ligands'_bonds_to_metal_atoms_Å": ["Cl: Cl110–Ga109 2.13", "Cl: Cl111–Zr92 2.92, Cl111–Ga109 2.22"], "bader_charges_e": {"Ga108": 1.97, "Ga109": 1.79, "Cl110": -0.6, "Cl111": -0.64, "sum over the ligands": -1.24}, "gap_eV": {"r²SCAN+rVV10": 4.14, "HSE06-D3(BJ)": 5.22}, "band_edges_from_the_vacuum_eV": {"r²SCAN+rVV10": {"highest_filled": -7.46, "lowest_empty": -3.33}, "HSE06-D3(BJ)": {"highest_filled": -8.16, "lowest_empty": -2.94}}, "dipole_e_Å": -0.43, "positions_Å": "O75 -0.17 2.95 12.23; O78 -2.94 3.55 12.75; Zr92 -1.84 -0.51 13.72; O96 0.14 5.31 13.80; O101 -2.64 1.37 14.55; O104 -2.27 5.49 14.25; O105 -0.12 2.71 14.73; Ga108 -1.12 3.92 13.57; Ga109 -1.36 1.90 15.81; Cl110 -2.19 3.19 17.29; Cl111 -0.83 -0.16 16.43"}, {"state": "ZrCl₄", "formula": "ZrCl₄", "bonded_neighbours_Å": {"Zr1": "Cl5 2.32, Cl2 2.32, Cl4 2.32, Cl3 2.32"}, "bader_charges_e": {"Zr1": 2.35, "Cl2": -0.59, "Cl3": -0.59, "Cl4": -0.59, "Cl5": -0.59}, "homo_lumo_gap_eV": {"r²SCAN+rVV10": 5.3, "HSE06-D3(BJ)": 6.2}, "positions_Å": "Zr1 7.98 7.99 7.93; Cl2 9.73 6.72 7.08; Cl3 6.27 6.58 8.64; Cl4 8.74 9.26 9.72; Cl5 7.17 9.41 6.27"}]}, "run_times": ["r²SCAN+rVV10 relaxation in our DFT code, with the learned potential PET-MAD choosing the steps, 6 runs (108 to 111 atoms): 32 to 168 s each on 16 vCPUs (AMD EPYC, Intel Xeon).", "r²SCAN+rVV10 single point in our DFT code, with a search for lower electronic states, 6 runs (108 to 111 atoms): 66 to 355 s each on 16 vCPUs (AMD EPYC, Intel Xeon).", "search for low forms with the learned potential PET-MAD and D3(BJ), 3 runs (111 atoms): 1,570 to 2,558 s each on 16 vCPUs (AMD EPYC, Intel Xeon).", "search for low forms with the learned potential PET-MAD and D3(BJ), 2 runs (108 to 111 atoms): 1,792 to 2,085 s each on 32 vCPUs (AMD EPYC, Intel Xeon).", "rev-vdW-DF2 single point in our DFT code, with a search for lower electronic states, 2 runs (108 to 111 atoms): 32 to 56 s each on 16 vCPUs (AMD EPYC, Intel Xeon).", "RPBE single point in our DFT code, with a search for lower electronic states, 2 runs (108 to 111 atoms): 24 to 66 s each on 16 vCPUs (AMD EPYC, Intel Xeon).", "HSE06-D3(BJ) single point in our DFT code, with a search for lower electronic states (108 atoms): 20 s on one H200.", "ωB97M-V single point in our DFT code, with a search for lower electronic states (108 atoms): 36 s on one H200.", "search for a molecule's low forms with the learned potential OrbMol-v2, 2 runs (4 to 5 atoms): 11 to 20 s each on 8 vCPUs (AMD EPYC, Intel Xeon).", "r²SCAN+rVV10 relaxation of a molecule in our DFT code, with the learned potential OrbMol-v2 choosing the steps, 2 runs (4 to 5 atoms): 17 to 19 s each on 16 vCPUs (AMD EPYC).", "r²SCAN+rVV10 single point of a molecule in our DFT code, with a search for lower electronic states, 2 runs (4 to 5 atoms): 33 to 36 s each on 8 vCPUs (AMD EPYC).", "rev-vdW-DF2 single point of a molecule in our DFT code, with a search for lower electronic states, 2 runs (4 to 5 atoms): 19 to 20 s each on 8 vCPUs (AMD EPYC).", "RPBE single point of a molecule in our DFT code, with a search for lower electronic states, 2 runs (4 to 5 atoms): 10 to 12 s each on 8 vCPUs (AMD EPYC).", "HSE06-D3(BJ) single point of a molecule in our DFT code, with a search for lower electronic states (4 atoms): 27 s on 8 vCPUs (AMD EPYC).", "ωB97M-V single point of a molecule in our DFT code, with a search for lower electronic states (4 atoms): 56 s on 8 vCPUs (AMD EPYC).", "HSE06-D3(BJ) single point in our DFT code, with a search for lower electronic states (111 atoms): 17 s on one H100.", "ωB97M-V single point in our DFT code, with a search for lower electronic states (111 atoms): 52 s on one H100.", "HSE06-D3(BJ) single point of a molecule in our DFT code, with a search for lower electronic states (5 atoms): 12 s on one H200.", "ωB97M-V single point of a molecule in our DFT code, with a search for lower electronic states (5 atoms): 21 s on one H100."]}